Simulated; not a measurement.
{"formula": "Gd2Sc2BI5", "space_group": "C2/m", "property": "Mössbauer parameters", "of": {"nucleus": "155Gd"}, "method": {"name": "r²SCAN+rVV10", "program": "dft", "known_error": "In our tests its isomer shifts missed 17 measured ones by 0.02 mm/s on average, of a range of 0.7."}, "notes": ["The parameters are for atoms at rest. Velocities are for the γ ray of 86.5 keV. The coupling is eQVzz, for the ground level's tabulated quadrupole moment Q of +1270 mb (Stone, IAEA, INDC(NDS)-0833, 2021).", "The isomer shift is against a source in SmPd₃, from the density at the nucleus by a straight line that is fitted to the measured shifts of 17 sites. Thirteen of those sites are in closely related silicides, and none is in an oxide. In our tests on three metals, Vzz was 0.4 to 1.6 times the measured one.", "Spin–orbit coupling is left out, which can move the gradients at and beside Gd and I. In our tests it moved some heavy elements' by next to nothing, and Bi's in Bi₂Se₃ by over half.", "The gradients are those of the magnetic state, whose order, uneven filling of the orbitals or slight distortion can give a site a gradient or an asymmetry that the structure's symmetry forbids.", "The remaining notes are on the crystal's structure and ground state.", "r²SCAN+rVV10 can choose the wrong magnetic order, or give one to a crystal that really has none."], "caution": "The crystal's structure or ground state is in some doubt; see the notes after the results.", "values": {"sites": {"Gd": {"isomer_shift_mm_per_s": 0.44, "quadrupole_coupling_mm_per_s": 4.99, "Vzz_1e21_V_per_m2": 11.3, "asymmetry": 0.63, "Vzz_axis": "at 88° to its shortest bond (to B)"}}}, "structure": {"cell": {"a": 18.728, "b": 3.982, "c": 8.542, "beta": 103.11}, "sites": [["Gd", "4i", 0.5005, 0, 0.2006], ["Sc", "4i", 0.1282, 0, 0.064], ["B", "2a", 0, 0, 0], ["I", "2c", 0, 0, 0.5], ["I", "4i", 0.3298, 0, 0.1596], ["I", "4i", 0.3297, 0, 0.6739]], "relaxed_in": "r²SCAN+rVV10", "starting_structure": "a calculated one from the Open Quantum Materials Database"}, "ground_state": {"method": "r²SCAN+rVV10", "program": "dft", "energy_above_hull_meV_per_atom": 37, "magnetic_order": "antiferromagnetic"}, "notes_on_the_results": {"notes": ["No hyperfine field is given, since in our tests at Eu and Gd its contact part was 3 to 8 times the whole measured field.", "The remaining notes are on the crystal's structure and ground state.", "In its magnetic order, a distortion shifts atoms by up to 0.03 Å, which is averaged out in the structure that is given.", "The ground state's band edges weren't searched for again with spin–orbit coupling, so its gap with that may be too wide.", "In r²SCAN+rVV10, a gap as narrow as this crystal's is often half the real one, or less."]}, "run_times": {"this_property": ["r²SCAN+rVV10 single point with electric field gradients (40 atoms, 120 k-points, spin-polarised): 22 min on 32 vCPUs (AMD EPYC)."]}}